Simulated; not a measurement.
{"formula": "Rb2CdUSe4", "space_group": "P2/m", "property": "effective masses", "method": {"name": "r²SCAN+rVV10 without spin–orbit coupling or phonons, as the bare bands' conductivity masses, averaged over each edge's carriers at 300 K", "program": "The DFT code and BoltzTraP2 26.3.1"}, "notes": ["A carrier's mass is the harmonic mean over directions.", "The distance to the next band is the least at one k-point, among the states within 0.1 eV of the edge.", "The moments are held in their order, which a real crystal may have lost at 300 K. Another order, even of nearly the same energy, can halve or double a heavy mass.", "Values are capped at 50 mₑ. A heavier mass is only rough, and the interpolation's noise can make it far too light.", "In reality an actinide's 5f bands are much changed by spin–orbit coupling and by correlation, which are left out, so the figures for any edge that is made of them are only a rough guide.", "The remaining notes are on the crystal's structure and ground state.", "A partly filled 5f shell has several states in r²SCAN, and a calculation can end in one that is up to 0.1 eV per atom above the lowest, with another gap and another ranking of the magnetic orders.", "The ground state's moments on uranium are the spins alone, without the orbital moments that spin–orbit coupling brings. The real moments on uranium, and their order, may be quite different, or they may vanish.", "r²SCAN puts the filled 5f levels of uranium too high and the empty ones too low, so the real gap may be much wider than r²SCAN's.", "r²SCAN+rVV10 can choose the wrong magnetic order, or give one to a crystal that really has none."], "caution": "Some of these results are doubtful; see the notes after them.", "values": {"electron_mass_mₑ": 6.9, "electron_masses_by_direction_mₑ": {"along b": 2.9, "along c": 11, "normal to the bc plane": "over 50"}, "electron_density_of_states_mass_mₑ": 5.0, "effective_density_of_conduction_states_at_300_K_per_cm3": 2.8e+20, "distance_to_the_next_conduction_band_of_its_spin_eV": 0.14, "hole_mass_mₑ": 1.8, "hole_masses_by_direction_mₑ": {"along b": 0.6, "along c": "over 50", "normal to the bc plane": "over 50"}, "hole_density_of_states_mass_mₑ": 4.7, "effective_density_of_valence_states_at_300_K_per_cm3": 2.6e+20, "distance_to_the_next_valence_band_of_its_spin_eV": 0.39}, "structure": {"cell": {"a": 7.147, "b": 4.247, "c": 8.31, "beta": 108.12}, "sites": [["Rb", "1a", 0, 0, 0], ["Rb", "1e", 0.5, 0.5, 0], ["Cd", "1f", 0, 0.5, 0.5], ["U", "1g", 0.5, 0, 0.5], ["Se", "2m", 0.2337, 0, 0.6907], ["Se", "2n", 0.2744, 0.5, 0.2973]], "relaxed_in": "r²SCAN+rVV10", "starting_structure": "a calculated one from the Alexandria database"}, "ground_state": {"method": "r²SCAN+rVV10", "program": "dft", "energy_above_hull_meV_per_atom": 22, "magnetic_order": "antiferromagnetic", "kind_of_order_is_decided_in_this_method": false}, "notes_on_the_results": {"notes": ["Electrons: 2.94 mₑ along b, 10.6 along c and 330 normal to the bc plane, with a harmonic mean of 6.86. Their density-of-states mass, with all bands and valleys, is 5.03 mₑ. At the edge's own wavevector, the next band of its spin lies 0.22 eV higher. Among the states within 0.1 eV of the edge, that vertical distance falls to about 0.14 eV.", "Holes: 0.60 mₑ along b, 310 along c and 19000 normal to the bc plane, with a harmonic mean of 1.81. Their density-of-states mass, with all bands and valleys, is 4.72 mₑ. At the edge's own wavevector, the next band of its spin lies 0.49 eV lower. Among the states within 0.1 eV of the edge, that vertical distance falls to about 0.39 eV.", "The gap of these bands, 0.58 eV, is well under HSE06's, 2.39, so their edges may be other states than the real ones, or have other shapes.", "The magnetic cell is twice as large as the crystal's primitive cell. That folds the bands, so the next band can be the same one, brought from another wavevector.", "The remaining notes are on the crystal's structure and ground state.", "The magnetic order is undecided, since the lowest states are too close to rank with confidence.", "The gap depends on the order: in r²SCAN+rVV10 and on the same k-points, another state, with a net moment of 2.0 μB per formula unit, has a gap that is 0.05 eV narrower."], "on_the_method": {"known_error": "We have no test on magnets or on bands as narrow as its electrons', whose masses depend strongly on the functional, and whose real carriers often hop as small polarons."}}, "run_times": {"this_property": ["r²SCAN+rVV10 single point with band energies, 5 runs (16 atoms, 180 k-points, spin-polarised): from 96 s (bands at 39 k-points) to 3.2 min (bands at 253 k-points) on 16 vCPUs (Intel Xeon), summing to 11 min.", "BoltzTraP2, band interpolation and Boltzmann transport (16 atoms, 10 bands, 395 irreducible k-points): 7 s on 4 vCPUs (AMD EPYC).", "Together these used 2.9 vCPU-hours."]}}